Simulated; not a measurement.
{"formula": "EuHfGe2O7", "space_group": "C2", "property": "band gap", "method": {"name": "HSE06, without phonons or spin–orbit coupling", "program": "our DFT code", "known_error": "In our tests on three rock-salt chalcogenides of divalent europium, HSE06's gap was 1 to 1.5 eV narrower than the measured one, and we have no test on its other compounds."}, "notes": ["With divalent europium this gap depends on the code: VASP's is usually about 0.3 eV narrower than our DFT code's.", "HSE06 with spin–orbit coupling isn't set up here for magnets.", "Coordinates of k are in the reciprocal axes of the conventional cell.", "The remaining notes are on the crystal's structure and ground state.", "r²SCAN can make the volume of a compound of divalent Eu 5% too small.", "r²SCAN can choose the wrong magnetic order in a metal."], "caution": "The crystal's structure or ground state is in some doubt; see the notes after the results.", "values": {"band_gap_eV": 1.48, "gap_type": "direct", "valence_top_at": "Γ", "conduction_bottom_at": "Γ", "least_direct_gap_eV": 1.48, "band_gap_with_spin_orbit_eV": null}, "structure": {"cell": {"a": 7.178, "b": 8.823, "c": 4.856, "beta": 100.32}, "sites": [["Eu", "2a", 0, 0, 0], ["Hf", "2a", 0, 0.595, 0], ["Ge", "4c", 0.2169, 0.2716, 0.4267], ["O", "2b", 0, 0.1935, 0.5], ["O", "4c", 0.1208, 0.778, 0.2632], ["O", "4c", 0.1787, 0.4395, 0.2335], ["O", "4c", 0.2173, 0.6272, 0.7838]], "relaxed_in": "r²SCAN", "starting_structure": "a calculated one from the Open Quantum Materials Database"}, "ground_state": {"method": "r²SCAN", "program": "our DFT code", "energy_above_hull_meV_per_atom": 23, "band_gap_eV": 0.0, "band_gap_with_spin_orbit_eV": 0.0, "magnetic_order": "ferromagnetic", "kind_of_order_is_decided_in_this_method": false}, "notes_on_the_results": {"notes": ["Both edges belong to the majority spin.", "The valence bands are as high at the zone-boundary point k = (0, 0, 0.5), to within 0.01 eV.", "The structure was relaxed as a metal's, since r²SCAN leaves it no gap.", "The remaining notes are on the crystal's structure and ground state.", "Going by its formulas, the lowest mixture of competing phases holds more trivalent Eu than the crystal does. r²SCAN binds that ion too weakly, and so puts the crystal too low against that mixture.", "The magnetic order is undecided, since the lowest states are too close to rank with confidence.", "r²SCAN puts europium's filled 4f states too high, which often closes a gap, and then makes its magnetic order unreliable. In that functional the crystal's electrons nearly fill whole bands, so the real one may well be a semiconductor.", "Spin–orbit coupling takes the ground state's density of states at the Fermi level from 0.14 to 0.00 per eV per atom."]}, "run_times": {"this_property": ["Our DFT code, HSE06 single point with band energies (11 atoms, 135 k-points, bands at 5 k-points, spin-polarised): 2.6 min on 16 vCPUs (Intel Xeon)."]}}